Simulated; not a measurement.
{"formula": "Sr5As2P6", "space_group": "C2/m", "property": "relaxed structure and formation energy", "method": {"name": "r²SCAN+rVV10", "program": "dft", "known_error": "On compounds with a large volume per atom in our tests, it missed measured formation enthalpies by 0.06 eV per atom and volumes by 1.7% on average. Its competing phases and elements may have used one too. Put on one zero, their energies agreed within 0.13 meV per atom in nine of ten, but about one magnetic run in fifty ended in another state."}, "notes": ["A learned potential took the relaxation's first steps, and DFT finished it. No distortion of lower symmetry was looked for, except any that an order of spins or orbitals brings, so the crystal may be unstable against one.", "The hull is built from a list of measured and predicted phases of these elements, in the same method. Most of those were relaxed by a learned potential and then loosely by DFT, which in a few left the potential's cell as it was.", "A label such as Sr1 counts that element's sites, in the structure's order.", "Our list of phases has no other structure of this formula, so none was compared.", "The gap in r²SCAN+rVV10 is typically 20 to 30% too narrow, by our tests."], "structure": {"cell": {"a": 7.299, "b": 12.474, "c": 7.862, "beta": 107.91}, "sites": [["Sr", "2a", 0, 0, 0], ["Sr", "4g", 0, 0.3209, 0], ["Sr", "4h", 0, 0.1686, 0.5], ["As", "4i", 0.2811, 0, 0.7417], ["P", "4i", 0.4426, 0, 0.3401], ["P", "8j", 0.225, 0.3533, 0.7351]], "relaxed_in": "r²SCAN+rVV10", "before_relaxation": {"source": "a calculated one, made by putting other elements into a structure from the Materials Project or the Crystallography Open Database and relaxing it with the learned potential PET-OMat", "space_group": "C2/m", "cell": {"a": 7.334, "b": 12.599, "c": 7.946, "beta": 108.07}, "sites": [["Sr", "2a", 0, 0, 0], ["Sr", "4g", 0, 0.3222, 0], ["Sr", "4h", 0, 0.1703, 0.5], ["As", "4i", 0.2788, 0, 0.74], ["P", "4i", 0.4414, 0, 0.3394], ["P", "8j", 0.2253, 0.3536, 0.7361]]}}, "values": {"formation_energy_eV_per_atom": -1.059, "energy_above_hull_meV_per_atom": 12, "cohesive_energy_eV_per_atom": 3.91, "band_gap_eV": 1.29, "gap_is_direct": false, "least_direct_gap_eV": 1.4, "density_g_per_cm3": 3.77, "volume_Å3_per_atom": 26.2, "magnetic_order": "none", "dimensions_of_bonding": 3, "is_polar": false, "nearest_neighbours_Å": {"P–P": 2.18, "As–P": 2.3, "Sr–P": 3.02}, "neighbours": {"Sr1": "4 P at 3.02 Å and 2 As at 3.30 Å [SrP₄As₂ octahedron, angles 75 to 105°; 2 more P at 3.50 Å]", "Sr2": "4 P (2 at 3.05 and 2 at 3.24 Å) and 2 As at 3.11 Å [2 more P at 3.61 Å]", "Sr3": "4 P (2 at 3.09 and 2 at 3.13 Å) and 2 As at 3.14 Å [SrP₄As₂ octahedron, angles 83 to 96°]", "As": "1 P at 2.30 Å and 5 Sr (2 at 3.11, 2 at 3.14 and 1 at 3.30 Å)", "P1": "3 P (2 at 2.18 and 1 at 2.39 Å) and 1 As at 2.30 Å", "P2": "1 P at 2.18 Å and 5 Sr at 3.02 to 3.24 Å"}, "lowest_mixture_of_other_formulas": [{"formula": "Sr3P4", "space_group": "Fdd2", "share_of_atoms": 0.485, "formation_energy_eV_per_atom": -1.16, "structure_is_from": "the Materials Project"}, {"formula": "Sr3As4", "space_group": "Fdd2", "share_of_atoms": 0.269, "formation_energy_eV_per_atom": -1.163, "structure_is_from": "the Materials Project"}, {"formula": "SrP3", "space_group": "C2/m", "share_of_atoms": 0.246, "formation_energy_eV_per_atom": -0.798, "structure_is_from": "the Materials Project"}], "energy_above_that_mixture_meV_per_atom": 12}, "notes_on_the_results": {"notes": ["Through its 4 P, Sr1 shares edges with 2 Sr, and corners with 12 Sr (Sr–P–Sr 90 to 169°). Through its 4 P, Sr2 shares edges with 5 Sr, and corners with 6 Sr (Sr–P–Sr 90 to 166°). Through its 4 P, Sr3 shares edges with 4 Sr, and corners with 8 Sr (Sr–P–Sr 90 to 169°). That count leaves out As.", "The formation energy is relative to fcc Sr (ferromagnetic in r²SCAN+rVV10, unlike the real metal; the moments lower that metal by about 8 meV per Sr atom), grey As and black P (measured enthalpies usually start from red P or else from white P, which lies higher).", "No moments survive from a start with parallel spins.", "The band gap is indirect, from a point near k = (0.63, 0, −0.35) to the zone-boundary point k = (0, 0, 0.5). The least direct gap lies at a point near k = (0.65, 0, −0.49). Here k is in the reciprocal axes of the conventional cell."]}, "run_times": {"relaxation_and_ground_state": ["The learned potential PET-MAD, first guess at the structure, which DFT may not use (13 atoms): 17 s on 4 vCPUs (AMD EPYC).", "r²SCAN+rVV10 single point (13 atoms, 30 k-points, spin-polarised): 16 s on 4 vCPUs (AMD EPYC).", "r²SCAN+rVV10 single point (13 atoms, 5×5×5 k-mesh): 11 s on 16 vCPUs (AMD EPYC).", "r²SCAN+rVV10 relaxation (13 atoms, 30 k-points, 6 steps): 9 s on 16 vCPUs (AMD EPYC).", "r²SCAN+rVV10 single point with band energies, 2 runs (13 atoms, 30 k-points): 6 s (bands at 27 k-points) and 10 s (bands at 70 k-points) on 16 vCPUs (AMD EPYC).", "r²SCAN+rVV10 single point with band energies (13 atoms, 30 k-points, bands at 11 k-points): 10 s on 4 vCPUs (AMD EPYC).", "Together these used 12 vCPU-minutes."]}}